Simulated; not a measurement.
{"formula": "Ni6RhCu", "space_group": "Fmmm", "property": "Bader charges", "method": {"name": "r²SCAN, with Bader's analysis of the density", "program": "our DFT code", "known_error": "In our tests on over 100 crystals, our DFT code's and VASP's mean charges of an element differed by 0.01 e in the median, and by about 0.3 e at most, in perchlorates, where our DFT code's match a calculation with all the electrons."}, "notes": ["A Bader charge is not an oxidation state: in a salt it's usually smaller, and in an alloy it also counts how the atoms share the space.", "Our own script averages the atoms' charges, and gives any maximum of the density on a bond between two like atoms of a non-metal or metalloid to those atoms.", "Electrons between the atoms, as in an electride, count as an atom's unless the density has a maximum there.", "The remaining notes are on the crystal's structure and ground state.", "r²SCAN can give a metal moments that are too large, or that the real one lacks, and can choose the wrong order."], "caution": "The crystal's structure or ground state is in some doubt; see the notes after the results.", "values": {"mean_charges_e": {"Ni": 0.04, "Rh": -0.34, "Cu": 0.08}, "mean_basin_volumes_Å3": {"Ni": 10.7, "Rh": 14.5, "Cu": 10.6}}, "structure": {"cell": {"a": 5.013, "b": 7.076, "c": 10.048}, "sites": [["Ni", "8i", 0, 0, 0.2512], ["Ni", "16j", 0.25, 0.25, 0.1295], ["Rh", "4a", 0, 0, 0], ["Cu", "4b", 0, 0, 0.5]], "relaxed_in": "r²SCAN", "starting_structure": "a calculated one from the Alexandria database"}, "ground_state": {"method": "r²SCAN", "program": "our DFT code", "energy_above_hull_meV_per_atom": 29, "magnetic_order": "ferromagnetic"}, "notes_on_the_results": {"notes": ["The remaining notes are on the crystal's structure and ground state.", "The ground state leaves out spin–orbit coupling, which is strong on Rh, and can change or remove the moments, and with them the order and any gap."]}, "run_times": {"this_property": ["Our DFT code, r²SCAN single point with Bader charges (8 atoms, 1,024 k-points, spin-polarised): 81 s on 16 vCPUs (Intel Xeon)."]}}